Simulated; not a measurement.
{"property": "capture of carriers at a defect's level", "host": "β-Ga₂O₃", "formula": "Ga2O3", "space_group": "C2/m", "defect": "C on a site of O next to Zn on a site of Ga", "symbol": "C_O–Zn_Ga", "level": "(-1/-2)", "lies_on": "site 2 of Ga's 2 kinds (6 O at a mean 2.00 Å in the crystal) and site 3 of O's 3 kinds (3 Ga at a mean 1.87 Å in the crystal)", "series": ["Capture at the levels of C_O–Zn_Ga in β-Ga₂O₃", "Capture at the (-1/-2) level of C_O in β-Ga₂O₃, alone and with a neighbouring defect", "Capture at the (-1/-2) level of Zn_Ga in β-Ga₂O₃, alone and with a neighbouring defect"], "method": "Every value is calculated by DFT, and not measured, in our plane-wave PAW DFT code. Each is under its method's name: the screened hybrid HSE06; DD-r²SCAN, which is r²SCAN with a share of 1/ε∞ = 0.265 of unscreened exact exchange; the middle-range hybrid HISS; or plain r²SCAN, whose gap is too narrow. The cell has 170 sites, on r²SCAN's lattice, with one mean-value k-point and smooth cutoffs centred on 510 eV (HSE06 and HISS) and 540 eV (DD-r²SCAN and r²SCAN). Each charge's start came from a search of many sites, shapes and spins in r²SCAN and HSE06, on an earlier build. HSE06 relaxed those starts. To find two states that a downhill path joins, one charge's structure is then given the other charge and relaxed. Each method relaxed both states at those spins, and followed each along the line through the minima, with closed shells kept unpolarised. Lower electronic states were searched for at both minima's structures, and not at the other points. The points take a looser SCF tolerance than the default, which moved a test's energy by under 0.2 meV. Where the carrier leaves its orbital on the defect, the difference of the two curves is extended as a straight line. Levels have Kumagai and Oba's correction (Phys. Rev. B 89, 195205), and count from that method's own band edges. The ions beyond the cell are added, as a second vibration that a point charge displaces, to the relaxation energies, Huang–Rhys factors, light, barriers and cross-sections. Cross-sections follow Alkauskas, Yan and Van de Walle (Phys. Rev. B 90, 075202), on each method's anharmonic curves. All take HSE06's electron–phonon coupling with the bands within 26 meV of the edge, uncorrected for the cell's charge, and a point charge's Sommerfeld factor at HSE06's harmonic mean mass. That analysis is by our own code. There is no spin–orbit coupling, dispersion term, vibrational entropy or narrowing of the gap by vibrations.", "lab_check": {"result": "This kind missed most of the marks that were set before it was compared with measurements. Only its levels passed. The figures are HSE06's, mostly for Si, Ge and GaN, and no gate oxide or silicon nitride was checked.", "levels": "Passed in HSE06 and DD-r²SCAN, and missed in the other two. 55 of 57 were found, and missed by 0.13 eV on average (10% of the gap), and by up to 0.67. DD-r²SCAN's missed by 0.13, HISS's by 0.18 and r²SCAN's by 0.28. Differences within a host missed by 0.14 eV, which is 90% of their mean size, though those over 0.2 eV had the right sign in 93% of pairs. The only three in oxides (Ga₂O₃ and ZnO) were all about 0.4 eV too shallow (34 to 71% of their depth). HSE06's gaps of GaN and AlN are 8% too narrow, and the other hybrids' 5 to 16% too wide. Oxides' gaps may be further off.", "relaxation_energies": "Missed. 20 were too large by 0.17 eV on average (53% of the measured mean), as an offset and not a factor, and the other hybrids' were larger still. In GaN about 0.07 eV of that comes from how the measured ones are defined. Changes within a host were good to 28%, and those over 0.1 eV had the right sign in 96% of pairs. Ten phonon energies were 37% too low, largely as they leave out the ions beyond the cell.", "light": "Missed. All 16 energies were too low, by 0.45 eV on average (17%; DD-r²SCAN's missed by 12% and HISS's by 11%) and by up to 1.3 in ZnO, though changes over 0.2 eV within a host all had the right sign. Ten widths in GaN were within 11% on average, but their order was unreliable.", "cross_sections": "Missed badly. 30 of 44 got a value. The 16 that release under three times their relaxation energy were off by a median factor of 10, and by up to 10⁵. The other 14 were off by a median factor of about 6,000, and by up to 10¹⁰ or more, nearly all too low, as were all 7 at attractive centres.", "barriers": "Missed. The cross-sections' own had a value for only 11, which missed by 0.02 eV on average, or as much as their size. Of the 16 classical barriers on the curves, 8 were under 0.1 eV, and the rest were 0.12 to 2.3 eV. So a high barrier or a small cross-section here doesn't show that the real capture is slow."}, "known_error": "A random sample, of 69 levels of 25 defects, was repeated in HSE06 in a cell about twice as large, at one k-point. In gaps over 2 eV the levels moved by 0.3% of the gap on average, the relaxation energies by 1.5% of their mean and the barriers by 5% of theirs. In narrower gaps those were 1.3%, 7% and 27%, the last mostly in a few cases. Cross-sections typically moved under twofold, but at worst by over 10⁵ (in Ge). By the later, fuller set of those repeats, about one in nine distances between the minima, and one in seven Huang–Rhys factors, moved by 10% or more. Searching 26 crossings in all coordinates changed their barriers by about 20% of their mean, and lowered 5 by over 0.1 eV. In a small cell, VASP's HSE06 repeated 172 sums of the two relaxation energies to 0.3% of their mean in the wider gaps, and to 0.5% in the narrower. In one more it ended in another electronic state, and was 55% higher. A barrier that rests on an extended curve is rough. Searching 61 defects again, with three times the random moves, found a lower state at 7 of their 183 stable charges (4%).", "definitions": "Q is the mass-weighted distance along the straight line from the higher charge's minimum (x = 0) to the lower's (x = 1). A charge's relaxation energy is its energy at the other's structure above its own minimum. Its phonon energy is from the cell's curvature along Q about that minimum, and its Huang–Rhys factor counts the phonons in its relaxation. A barrier on the curves is the least classical energy at which the two states meet, with the carrier at its band's edge. Tunnelling or a crossing off the line can make a real activation energy far lower, and a repulsive centre's field adds to it. Marcus's is (released − λ)²/4λ, for the mean relaxation energy λ, where the two are within twofold. A capture is inverted if it releases more than the final charge's relaxation energy. Light's energies are vertical ones, between the level and that band's edge. They're given where they lie in the gap and both charges keep the carrier on the defect, and don't show that it glows. A width is at half height, for a Gaussian. It takes one vibration along the line for all those in the cell, and so is narrower than they would give wherever soft and stiff ones both take part. A cross-section is for direct capture by many phonons alone, into one final structure, and is the coefficient over √(3kT/m), with the density-of-states mass. It leaves out capture through excited or hydrogen-like states, other vibrations, Auger capture and light, so a real one can be far larger. The carrier is taken to be in its band, though many oxides trap holes by themselves. A host's atom between the sites, with an empty site beside it, has sometimes just swung aside by about 1 Å, with its bonds whole. A small v is a vacancy.", "notes_with_values_in_HSE06_unless_they_name_another_method": ["In this host HSE06 traps a hole with no defect, about 0.24 eV from its band's edge. So a defect binds one only by as much as its level is deeper than that.", "Some of these results are doubtful; see the notes after them."], "band_gap_eV": {"HSE06": 4.21, "DD-r²SCAN": 5.54, "HISS": 5.39, "r²SCAN": 3.02}, "level_above_valence_band_eV": {"HSE06": 4.11, "DD-r²SCAN": 4.62, "HISS": 4.71, "r²SCAN": 3.02}, "distance_between_the_minima_u½Å": {"HSE06": 4.05, "DD-r²SCAN": 3.93, "HISS": 4.04, "r²SCAN": 3.84}, "longest_move_of_an_atom_Å": {"HSE06": 0.6, "DD-r²SCAN": 0.59, "HISS": 0.6, "r²SCAN": 0.58}, "part_of_each_relaxation_energy_from_ions_beyond_the_cell_eV": 0.3, "states": [{"charge": -1, "net_spin_μB": 0, "structure_in_HSE06": "One Zn lies on a 6-fold site of Ga, with 1 C at 1.99 Å and 5 O at 2.05 to 2.37 Å. One C lies 0.61 Å from a 3-fold site of O, with 1 O at 1.61 Å, 2 Ga at 1.92 Å and 1 Zn at 1.99 Å. Those two atoms are 1.99 Å apart.", "relaxation_energy_eV": {"HSE06": 1.44, "DD-r²SCAN": 1.34, "HISS": 1.42, "r²SCAN": 1.17}, "phonon_energy_meV": {"HSE06": 66, "DD-r²SCAN": 60, "HISS": 66, "r²SCAN": 54}, "Huang_Rhys_factor": {"HSE06": 21.0, "DD-r²SCAN": 21.0, "HISS": 21.0, "r²SCAN": 20.0}}, {"charge": -2, "net_spin_μB": 1, "structure_in_HSE06": "One Zn lies on a 6-fold site of Ga, with 1 C at 1.92 Å and 5 O at 2.05 to 2.38 Å. One C lies on a 3-fold site of O, with 2 Ga at 1.86 Å and 1 Zn at 1.92 Å. Those two atoms are 1.92 Å apart.", "relaxation_is_a_rough_one_from_an_extended_curve_in": "HSE06, DD-r²SCAN, HISS and r²SCAN", "relaxation_energy_eV": {"HSE06": 2.38, "DD-r²SCAN": 2.94, "HISS": 3.29, "r²SCAN": 1.84}, "phonon_energy_meV": {"HSE06": 34, "DD-r²SCAN": 36, "HISS": 36, "r²SCAN": 34}, "Huang_Rhys_factor": {"HSE06": 65.0, "DD-r²SCAN": 77.0, "HISS": 86.0, "r²SCAN": 50.0}}], "electron_capture": {"reaction": "C_O–Zn_Ga(-1) + e⁻ → C_O–Zn_Ga(-2)", "centre": "repulsive", "energy_released_eV": {"HSE06": 0.09, "DD-r²SCAN": 0.93, "HISS": 0.68, "r²SCAN": 0.0}, "Marcus's_barrier_eV": {"HSE06": 0.43, "r²SCAN": 0.38}, "absorbed_light_that_frees_the_carrier_eV": {"HSE06": 1.53, "DD-r²SCAN": 2.27, "HISS": 2.11, "r²SCAN": 1.16}, "doubts_on_the_cross_section": "The coupling along the line is very weak, as it is where symmetry forbids it, so other vibrations, or a band just past the edge, may carry the capture.", "direct_multiphonon_cross_section_at_300_K_cm²": {"HSE06": "under 1e-24", "DD-r²SCAN": "under 1e-24", "HISS": "under 1e-24", "r²SCAN": "under 1e-24"}, "in_HSE06": {"coupling_eV_per_u½Å": 0.0012, "coupling_taken_at": "C_O–Zn_Ga(-2)", "Sommerfeld_factor_at_300_K": 0.029}}, "hole_capture": {"reaction": "C_O–Zn_Ga(-2) + h⁺ → C_O–Zn_Ga(-1)", "centre": "attractive", "energy_released_eV": {"HSE06": 4.11, "DD-r²SCAN": 4.62, "HISS": 4.71, "r²SCAN": 3.02}, "barrier_on_the_curves_eV": {"HSE06": "not found, as the level stops moving", "DD-r²SCAN": "not found, as the level stops moving", "HISS": "not found, as the level stops moving", "r²SCAN": "not found, as the level stops moving"}, "Marcus's_barrier_eV": {"HSE06": 0.64, "r²SCAN": 0.38}, "emitted_light_eV": {"HSE06": 2.68, "DD-r²SCAN": 3.27, "HISS": 3.29, "r²SCAN": 1.86}, "its_width_at_0_K_eV": {"HSE06": 0.41, "DD-r²SCAN": 0.42, "HISS": 0.42, "r²SCAN": 0.41}, "no_cross_section": "The curves give none."}, "agreement_between_methods": {"the_level_lies": {"in the gap's upper half": "HSE06, DD-r²SCAN and HISS", "outside the gap": "r²SCAN"}, "the_electron's_capture_is": {"not inverted": "HSE06, DD-r²SCAN, HISS and r²SCAN"}, "the_hole's_capture_is": {"inverted": "HSE06, DD-r²SCAN, HISS and r²SCAN"}, "range_of_λ_among_the_hybrids_as_percent_of_its_mean": 21}, "atoms_in_HSE06": {"orbital_that_takes_the_carrier": "By Löwdin's projections at x = 0.5 and one k-point, which can make like atoms differ, it has 63% on C1 (mostly p) and 12% on O1 (mostly p), and 2% on the half of the atoms that is furthest from the defect.", "bonds_and_near_distances_that_change_most_Å_from_-1_to_-2": ["O1–C1 1.607 → 2.798", "Ga5–O1 2.176 → 1.942", "Ga4–O1 1.965 → 1.843", "Ga3–O1 1.962 → 1.842", "Zn1–C1 1.993 → 1.919", "Ga2–C1 1.925 → 1.861"], "columns": "atom | place at x = 0, in Å from the defect's middle | move to x = 1, in Å | moments at x = 0 and 1, in μB | Bader charges likewise", "nearest_atoms": ["Zn1 | 0.98 0.00 -0.18 | 0.07 0.00 -0.04 | 0.00 0.04 | 1.25 1.23", "C1 | -0.98 0.00 0.18 | 0.12 0.00 -0.58 | 0.00 0.64 | -0.83 -1.28", "O1 | -1.34 0.00 1.75 | -0.17 0.00 0.58 | 0.00 0.04 | -1.20 -1.34", "Ga1 | -1.87 1.50 -0.63 | -0.01 0.02 -0.08 | 0.00 0.06 | 1.75 1.73", "Ga2 | -1.87 -1.50 -0.63 | -0.02 -0.01 -0.07 | 0.00 0.06 | 1.75 1.73", "O2 | 1.45 -1.65 -1.30 | 0.10 -0.06 -0.02 | 0.00 0.01 | -1.34 -1.34", "O3 | 1.45 1.65 -1.31 | 0.10 0.06 -0.03 | 0.00 0.01 | -1.34 -1.34", "O4 | 2.91 -0.01 0.65 | 0.00 0.00 0.00 | 0.00 0.00 | -1.34 -1.34", "O5 | 0.90 1.76 1.40 | -0.04 -0.03 0.00 | 0.00 0.01 | -1.34 -1.34", "O6 | 0.91 -1.76 1.40 | -0.04 0.03 0.01 | 0.00 0.01 | -1.34 -1.34", "Ga3 | -0.48 -1.58 2.53 | -0.04 0.04 0.04 | 0.00 0.01 | 1.97 1.98", "Ga4 | -0.47 1.57 2.54 | -0.04 -0.05 0.03 | 0.00 0.01 | 1.96 1.98", "Ga5 | -3.51 0.00 1.91 | 0.09 0.00 0.06 | 0.00 0.01 | 2.03 2.04", "O7 | -2.34 1.52 -2.44 | -0.09 0.04 -0.08 | 0.00 0.01 | -1.34 -1.35"]}, "curves_in_HSE06": {"columns": "x | Q in u½Å | the cell's energy in eV above its own minimum, of C_O–Zn_Ga(-1) | of C_O–Zn_Ga(-2). Brackets mark a point that the curve leaves out, as one charge's electrons are changing their state there or before it, and a dash one that wasn't obtained.", "points": ["-0.37 | -1.50 | 2.693 | (3.743)", "-0.30 | -1.23 | 1.457 | (2.511)", "-0.22 | -0.90 | 0.608 | (1.664)", "-0.20 | -0.80 | 0.457 | (1.514)", "0.00 | 0.00 | 0.000 | (1.059)", "0.17 | 0.67 | 0.122 | (1.164)", "0.33 | 1.35 | 0.336 | (1.133)", "0.50 | 2.02 | 0.548 | 0.648", "0.67 | 2.70 | 0.742 | 0.274", "0.83 | 3.37 | 0.933 | 0.065", "1.00 | 4.05 | 1.140 | 0.000", "1.24 | 5.02 | 1.507 | 0.125", "1.53 | 6.20 | 2.118 | 0.591", "1.83 | 7.38 | 2.976 | 1.413", "2.11 | 8.55 | 4.137 | 2.627"]}, "host_crystal": {"primitive_cell_Å": ["0.0000 3.0398 0.0000", "-1.3888 0.0000 5.6410", "6.1283 -1.5199 0.0022"], "supercell_matrix": [[-2, -2, -1], [-4, 1, 0], [1, -1, -2]], "nearest_image_Å": 12.6, "means_over_directions_in_r²SCAN": {"optical_permittivity": 3.78, "static_permittivity": 11.0, "mean_longitudinal_optical_phonon_meV": 80}, "masses_of_one_band_and_valley_in_HSE06": {"electron": {"density_of_states": 0.27, "harmonic_mean": 0.27}, "hole": {"density_of_states": 3.7, "harmonic_mean": 3.6}}}, "notes_on_the_results": {"notes_with_values_in_HSE06_unless_they_name_another_method": ["At the other charge's structure C_O–Zn_Ga(-1) has a lower electronic state than the one whose values are given: by 0.09 eV in DD-r²SCAN (net spin 0 μB) and 0.07 eV in r²SCAN (net spin 0 μB).", "In the search for starts this pair at -1 and -2 lay above its separated parts at every Fermi level, so there it isn't bound, and would last only while they can't move.", "When the lowest C_O–Zn_Ga(-1) was given an electron, a carrier stayed spread over the cell as it relaxed.", "In HSE06, DD-r²SCAN, HISS and r²SCAN the level stops moving along the line before it reaches the valence band. An excited state, which an extended curve may follow, or other motions could still take it there, so this doesn't show that holes are captured slowly.", "In HSE06 and HISS an atom moves by over 0.6 Å, so one straight vibration describes the change only roughly.", "In r²SCAN the level lies outside the gap, so one of the two charges would give up its carrier to a band."]}, "run_times": ["HSE06 relaxation and search for lower electronic states in our DFT code, 4 runs (170 atoms): 25 to 28 s each on one H100.", "HSE06 in our DFT code: both charges' relaxations, the points of both curves, and the searches for lower electronic states (170 atoms): 224 s on one H100.", "HSE06 relaxation of the perfect supercell, and band edges in the primitive cell, in our DFT code (170 atoms): 19 s on one H200.", "HSE06 electron–phonon couplings with the band edges in our DFT code (170 atoms): 116 s on one H100.", "DD-r²SCAN in our DFT code: both charges' relaxations, the points of both curves, and the searches for lower electronic states (170 atoms): 289 s on one H100.", "DD-r²SCAN relaxation of the perfect supercell, and band edges in the primitive cell, in our DFT code (170 atoms): 17 s on one H200.", "HISS in our DFT code: both charges' relaxations, the points of both curves, and the searches for lower electronic states (170 atoms): 328 s on one H100.", "HISS relaxation of the perfect supercell, and band edges in the primitive cell, in our DFT code (170 atoms): 51 s on one H200.", "r²SCAN in our DFT code: both charges' relaxations, the points of both curves, and the searches for lower electronic states (170 atoms): 1,185 s on 32 vCPUs (Intel Xeon 6975P-C).", "r²SCAN relaxation of the perfect supercell, and band edges in the primitive cell, in our DFT code (170 atoms): 20 s on 32 vCPUs (AMD EPYC)."]}